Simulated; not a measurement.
{"material": "TaAl₃ on GaN(10-10)", "family": "contacts to nitride semiconductors", "design": {"semiconductor": "GaN", "face": "(10-10)", "contact": "TaAl3"}, "name": "TaAl₃ on GaN(10-10)", "semiconductor": "GaN", "semiconductor_face": "(10-10)", "contact": "TaAl3", "contact_structure": "relaxed from COD 4312726", "contact_space_group": "I4/mmm", "spin": "none, so any magnetic order is left out", "terminating_element": null, "segregated_element": null, "method": "Periodic cells of alternating semiconductor and contact, each with two interfaces and its own orientation of the contact, which takes the strain. The learned potential PET-MAD chose each cell's endings and arrangement. Our DFT code then relaxed all but the semiconductor's middle in r²SCAN (PAW, 480 eV). A barrier joins r²SCAN's Fermi level to the bulk's HSE06 band edges through the electrostatic potential in that middle, with spin–orbit coupling in the valence edge. It and the interface energy are means of the cell's two interfaces. The interface energy is against the bulk semiconductor and the strained contact, whose strain energy is the learned potential's, at the chemical potentials given, which are in the middle of any range that is left free, and against the pure element for any added atoms. That with no reservoir has each cell at the potentials that favour it least, of those that the two crystals allow. A relaxation has settled once its forces are under 0.12 eV/Å and the next step promises under 0.03 eV, or once they are under 0.35 eV/Å and two steps have gained under 0.03 eV.", "check_against_measurements": {"summary": "This method failed its comparison with measurements on such contacts. Against published electron barriers of 13 contacts on GaN and AlN, it was 1.16 eV off (root mean square), though studies of n-type and p-type layers differ by more than that among themselves. Within one study, the difference between two contacts was 1.00 eV off, which is worse than the 0.42 eV of predicting none. AlGaN₂, BN, most compounds and interface energies are unchecked. That comparison came before the search was made to favour stoichiometric faces, and a rerun of most of its cases was still worse than predicting none. The calculated gaps of GaN and AlN are 3.15 and 5.61 eV, against a measured 3.43 (Liu et al., MRS Proceedings) and 6.02 (Physical Review B 82, 075208, 2010). So these values are this method's, and aren't known to be a real contact's.", "properties": {}}, "notes": ["with one cell, the barrier is that of the arrangement found, and another search could give a different one", "every interface is clean and at 0 K; the search lets the outer 3 to 4 Å of each crystal mix, which for a reactive metal can take up most or all of the contact, as that may be only 11 Å thick", "the search is short and can miss the lowest arrangement, and the barriers have no image lowering or band bending", "the k-mesh is shifted to leave out the zone's centre, so states at a band's very edge aren't sampled; a negative barrier means that the Fermi level lies in the band, and its size is rough", "VASP supplied the band edges' small steps from the k-mesh to the true extrema, and the spin–orbit shift", "in choosing the cells, any more or less N than a stoichiometric face has was priced at whichever end of the semiconductor's range of chemical potentials favours it least"], "electron_barrier_eV": 0.84, "hole_barrier_eV": 2.31, "hse06_band_gap_eV": 3.15, "interface_energy_J_per_m2": 0.82, "interface_energy_with_no_reservoir_J_per_m2": 1.54, "values_are": "means over the cells", "cells_without_a_result": 0, "barrier_standard_error_eV": 0.27, "barrier_standard_error_is": "from the 0.27 eV by which such a contact's cells usually scatter", "chemical_potentials_against_the_elements_eV": {"Ga": -0.65, "N": -0.65, "Ta": -0.74, "Al": -0.25}, "cells": [{"contact_face": "(112)", "contact_strains_percent": [-4.2, -5.2], "area_angstrom2": 49.7, "formula": "Al34Ga52N55Ta8", "electron_barrier_eV": 0.84, "hole_barrier_eV": 2.31, "interface_energy_J_per_m2": 0.82, "rough_electron_barriers_at_the_semiconductors_upper_and_lower_faces_from_the_field_in_its_middle_eV": [0.9, 0.79], "k_mesh": [6, 4, 1], "largest_force_eV_per_angstrom": 0.218, "relaxation_settled": true, "thickest_mixed_layer_angstrom": 0.7, "contact_atoms": 42, "contact_atoms_over_3.6_angstrom_from_the_semiconductors": 26, "structure_from_the_learned_potential": {"lattice_angstrom": [[0.0, 5.194, 0.0], [-9.565, 0.0, 0.0], [-3.689, 1.568, 37.643]], "species": ["Al", "Al", "Al", "Al", "Al", "Ta", "Ta", "Al", "N", "Al", "Al", "Al", "Al", "Ga", "Ga", "N", "N", "N", "N", "N", "N", "Ga", "Ga", "Ga", "Ga", "Ga", "Ga", "N", "N", "N", "N", "N", "N", "Ga", "Ga", "Ga", "N", "N", "N", "Ga", "Ga", "Ga", "Ga", "N", "Ga", "N", "Ga", "N", "Ga", "N", "Ga", "N", "Ga", "N", "Ga", "N", "Ga", "N", "Ga", "N", "Ga", "N", "Ga", "N", "Ga", "N", "Ga", "N", "Ga", "N", "Ga", "N", "Ga", "N", "Ga", "N", "Ga", "N", "Ga", "N", "Ga", "N", "Ga", "N", "Ga", "N", "Ga", "N", "Ga", "N", "Ga", "Ga", "Ga", "N", "N", "N", "N", "Ga", "N", "N", "Ga", "Ga", "Ga", "N", "Ga", "N", "Ga", "N", "N", "Ga", "N", "Ga", "N", "Ga", "N", "Ga", "Al", "Ga", "N", "N", "Al", "Al", "Al", "Al", "Al", "Al", "Ta", "Al", "Al", "Al", "Al", "Ta", "Al", "Al", "Al", "Al", "Al", "Al", "Al", "Ta", "Ta", "Al", "Al", "Al", "Al", "Al", "Al", "Ta", "Ta"], "cartesian_positions_angstrom": [[-0.83, 4.941, -15.198], [-5.601, 4.859, -15.158], [-3.16, 0.985, -15.046], [-5.614, 2.283, -14.911], [-8.018, 1.018, -14.9], [-8.011, 3.623, -14.924], [-3.233, 3.567, -14.861], [-0.77, 2.38, -14.622], [-9.518, 3.254, -12.862], [-6.454, 5.155, -12.691], [-9.547, 5.161, -12.686], [-3.223, 5.127, -12.658], [-4.771, 2.548, -12.03], [-1.69, 2.609, -12.045], [-7.883, 2.633, -11.993], [-1.615, 0.624, -11.9], [-4.824, 0.639, -11.894], [-7.986, 0.663, -11.865], [-4.772, 3.205, -10.22], [-1.609, 3.227, -10.176], [-7.956, 3.242, -10.118], [-4.795, 5.164, -10.05], [-1.597, 5.184, -10.052], [-7.976, 5.192, -10.028], [-3.191, 2.581, -9.216], [-0.003, 2.591, -9.22], [-6.365, 2.587, -9.205], [-3.2, 0.627, -9.178], [-6.371, 0.634, -9.162], [-0.011, 0.638, -9.163], [-3.192, 3.228, -7.385], [-0.004, 3.232, -7.381], [-6.367, 3.23, -7.375], [-3.191, 5.184, -7.328], [-6.375, 5.186, -7.319], [-0.004, 5.187, -7.322], [-1.6, 0.636, -6.43], [-7.972, 0.637, -6.43], [-4.781, 0.636, -6.427], [-7.972, 2.594, -6.445], [-1.595, 2.592, -6.443], [-4.779, 2.591, -6.436], [-4.782, -0.001, -4.584], [-4.782, 3.237, -4.606], [-1.595, -0.001, -4.586], [-1.595, 3.237, -4.61], [-7.971, -0.001, -4.585], [-7.971, 3.237, -4.611], [-6.377, 2.599, -3.682], [-6.377, 0.642, -3.682], [-3.188, 2.599, -3.682], [-3.188, 0.642, -3.682], [0.0, 2.599, -3.682], [0.0, 0.642, -3.682], [-3.188, 0.002, -1.841], [-3.188, 3.239, -1.841], [0.0, 0.002, -1.841], [0.0, 3.239, -1.841], [-6.377, 0.002, -1.841], [-6.377, 3.239, -1.841], [-4.783, 2.599, -0.92], [-4.783, 0.642, -0.92], [-1.594, 2.599, -0.92], [-1.594, 0.642, -0.92], [-7.971, 2.599, -0.92], [-7.971, 0.642, -0.92], [-1.594, 0.002, 0.92], [-1.594, 3.239, 0.92], [-7.971, 0.002, 0.92], [-7.971, 3.239, 0.92], [-4.783, 0.002, 0.92], [-4.783, 3.239, 0.92], [-3.188, 2.599, 1.841], [-3.188, 0.642, 1.841], [0.0, 2.599, 1.841], [0.0, 0.642, 1.841], [-6.377, 2.599, 1.841], [-6.377, 0.642, 1.841], [0.0, 0.002, 3.682], [0.0, 3.239, 3.682], [-6.377, 0.002, 3.682], [-6.377, 3.239, 3.682], [-3.188, 0.002, 3.682], [-3.188, 3.239, 3.682], [-1.591, 2.599, 4.59], [-1.592, 0.644, 4.599], [-7.967, 2.6, 4.599], [-7.972, 0.643, 4.606], [-4.787, 2.6, 4.591], [-4.786, 0.646, 4.593], [-4.796, 5.198, 6.417], [-1.582, 5.197, 6.429], [-7.972, 5.196, 6.438], [-1.583, 3.24, 6.439], [-4.801, 3.243, 6.44], [-7.958, 3.24, 6.452], [-3.196, 0.651, 7.309], [-3.195, 2.602, 7.311], [-6.38, 0.641, 7.366], [-9.559, 0.639, 7.375], [-9.551, 2.596, 7.349], [-6.376, 2.599, 7.386], [-3.21, 5.202, 9.118], [-3.197, 3.256, 9.149], [-6.373, 5.193, 9.187], [-9.536, 3.235, 9.198], [-9.558, 5.188, 9.218], [-6.371, 3.237, 9.282], [-1.624, 0.662, 10.036], [-1.596, 2.606, 10.028], [-4.783, 0.64, 10.076], [-4.731, 2.618, 10.116], [-7.959, 0.634, 10.151], [-7.987, 2.592, 10.183], [-1.681, 3.328, 11.803], [-2.035, 5.235, 11.841], [-4.749, 0.648, 11.961], [-7.611, 5.184, 11.973], [-8.069, 3.285, 12.05], [-4.512, 2.522, 12.111], [-0.214, 3.448, 12.924], [-2.762, 2.343, 12.966], [-5.277, 3.652, 13.363], [-7.384, 2.09, 13.392], [-0.239, 0.84, 13.56], [-6.229, 5.238, 15.464], [-1.426, 2.49, 15.598], [-8.627, 3.908, 15.591], [-3.876, 1.273, 15.597], [-1.536, 5.093, 15.604], [-3.824, 3.83, 15.671], [-6.226, 2.638, 15.73], [-8.585, 1.307, 15.81], [-0.086, 2.568, 17.967], [-4.833, 2.563, 17.98], [-7.254, 3.88, 17.991], [-2.463, 3.853, 18.005], [-7.244, 1.265, 18.012], [-2.486, 1.242, 17.938], [-4.864, 5.16, 17.989], [-0.087, 5.16, 18.001], [-8.257, 5.145, 20.34], [-3.473, 5.158, 20.335], [-5.889, 1.277, 20.264], [-1.12, 1.276, 20.281], [-5.854, 3.87, 20.372], [-1.097, 3.864, 20.384], [-3.478, 2.567, 20.282], [-8.28, 2.558, 20.303]]}, "structure_relaxed_in_r2scan": {"lattice_angstrom": [[0.0, 5.194, 0.0], [-9.565, 0.0, 0.0], [-3.039, 1.778, 37.734]], "species": ["Al", "Al", "Al", "Al", "Al", "Ta", "Ta", "Al", "N", "Al", "Al", "Al", "Al", "Ga", "Ga", "N", "N", "N", "N", "N", "N", "Ga", "Ga", "Ga", "Ga", "Ga", "Ga", "N", "N", "N", "N", "N", "N", "Ga", "Ga", "Ga", "N", "N", "N", "Ga", "Ga", "Ga", "Ga", "N", "Ga", "N", "Ga", "N", "Ga", "N", "Ga", "N", "Ga", "N", "Ga", "N", "Ga", "N", "Ga", "N", "Ga", "N", "Ga", "N", "Ga", "N", "Ga", "N", "Ga", "N", "Ga", "N", "Ga", "N", "Ga", "N", "Ga", "N", "Ga", "N", "Ga", "N", "Ga", "N", "Ga", "N", "Ga", "N", "Ga", "N", "Ga", "Ga", "Ga", "N", "N", "N", "N", "Ga", "N", "N", "Ga", "Ga", "Ga", "N", "Ga", "N", "Ga", "N", "N", "Ga", "N", "Ga", "N", "Ga", "N", "Ga", "Al", "Ga", "N", "N", "Al", "Al", "Al", "Al", "Al", "Al", "Ta", "Al", "Al", "Al", "Al", "Ta", "Al", "Al", "Al", "Al", "Al", "Al", "Al", "Ta", "Ta", "Al", "Al", "Al", "Al", "Al", "Al", "Ta", "Ta"], "cartesian_positions_angstrom": [[-1.523, 4.726, -15.204], [-6.342, 4.678, -15.186], [-3.946, 0.866, -15.075], [-6.319, 2.118, -14.888], [-8.726, 0.823, -15.086], [-8.82, 3.419, -14.847], [-3.895, 3.456, -14.902], [-1.553, 2.147, -15.215], [-9.376, 3.324, -12.78], [-6.355, 5.345, -12.726], [-9.512, 5.203, -12.706], [-3.24, 5.124, -12.724], [-4.924, 2.63, -12.081], [-1.526, 2.63, -12.068], [-7.72, 2.654, -11.938], [-1.602, 0.624, -11.981], [-4.758, 0.716, -11.864], [-7.951, 0.652, -11.856], [-4.753, 3.242, -10.218], [-1.572, 3.238, -10.172], [-7.934, 3.25, -10.052], [-4.766, 5.201, -10.059], [-1.576, 5.2, -10.096], [-7.942, 5.195, -10.037], [-3.172, 2.603, -9.25], [0.021, 2.6, -9.21], [-6.327, 2.611, -9.192], [-3.161, 0.646, -9.18], [-6.343, 0.655, -9.147], [0.005, 0.645, -9.176], [-3.175, 3.238, -7.39], [0.007, 3.24, -7.36], [-6.346, 3.244, -7.349], [-3.17, 5.195, -7.345], [-6.355, 5.198, -7.323], [0.008, 5.195, -7.34], [-1.584, 0.643, -6.428], [-7.96, 0.644, -6.431], [-4.759, 0.645, -6.424], [-7.956, 2.601, -6.445], [-1.587, 2.598, -6.447], [-4.757, 2.599, -6.438], [-4.778, 0.0, -4.591], [-4.778, 3.24, -4.599], [-1.594, 0.001, -4.593], [-1.595, 3.239, -4.604], [-7.971, 0.002, -4.594], [-7.97, 3.24, -4.604], [-6.377, 2.599, -3.682], [-6.377, 0.642, -3.682], [-3.188, 2.599, -3.682], [-3.188, 0.642, -3.682], [0.0, 2.599, -3.682], [0.0, 0.642, -3.682], [-3.188, 0.002, -1.841], [-3.188, 3.239, -1.841], [0.0, 0.002, -1.841], [0.0, 3.239, -1.841], [-6.377, 0.002, -1.841], [-6.377, 3.239, -1.841], [-4.783, 2.599, -0.92], [-4.783, 0.642, -0.92], [-1.594, 2.599, -0.92], [-1.594, 0.642, -0.92], [-7.971, 2.599, -0.92], [-7.971, 0.642, -0.92], [-1.594, 0.002, 0.92], [-1.594, 3.239, 0.92], [-7.971, 0.002, 0.92], [-7.971, 3.239, 0.92], [-4.783, 0.002, 0.92], [-4.783, 3.239, 0.92], [-3.188, 2.599, 1.841], [-3.188, 0.642, 1.841], [0.0, 2.599, 1.841], [0.0, 0.642, 1.841], [-6.377, 2.599, 1.841], [-6.377, 0.642, 1.841], [0.0, 0.002, 3.682], [0.0, 3.239, 3.682], [-6.377, 0.002, 3.682], [-6.377, 3.239, 3.682], [-3.188, 0.002, 3.682], [-3.188, 3.239, 3.682], [-1.592, 2.597, 4.596], [-1.592, 0.642, 4.592], [-7.967, 2.597, 4.605], [-7.97, 0.641, 4.6], [-4.789, 2.597, 4.598], [-4.786, 0.643, 4.589], [-4.797, 5.192, 6.422], [-1.582, 5.194, 6.431], [-7.968, 5.192, 6.44], [-1.585, 3.237, 6.434], [-4.804, 3.237, 6.438], [-7.954, 3.236, 6.448], [-3.196, 0.645, 7.301], [-3.197, 2.595, 7.319], [-6.378, 0.636, 7.366], [-9.555, 0.636, 7.356], [-9.55, 2.591, 7.352], [-6.377, 2.593, 7.4], [-3.205, 5.196, 9.124], [-3.2, 3.251, 9.142], [-6.374, 5.187, 9.206], [-9.533, 3.236, 9.182], [-9.551, 5.188, 9.211], [-6.373, 3.23, 9.282], [-1.612, 0.663, 10.005], [-1.593, 2.604, 10.024], [-4.776, 0.625, 10.073], [-4.729, 2.602, 10.125], [-7.96, 0.634, 10.144], [-7.996, 2.591, 10.194], [-1.691, 3.322, 11.786], [-1.995, 5.249, 11.834], [-4.737, 0.617, 11.972], [-7.672, 5.201, 11.999], [-8.104, 3.29, 12.044], [-4.519, 2.486, 12.119], [-0.243, 3.461, 12.927], [-2.761, 2.323, 12.94], [-5.271, 3.674, 13.331], [-7.425, 2.104, 13.389], [-0.27, 0.831, 13.578], [-6.269, 5.271, 15.366], [-1.44, 2.512, 15.539], [-8.673, 3.941, 15.566], [-3.906, 1.319, 15.542], [-1.569, 5.118, 15.588], [-3.841, 3.863, 15.663], [-6.233, 2.669, 15.709], [-8.611, 1.336, 15.794], [-0.125, 2.599, 17.937], [-4.884, 2.587, 17.953], [-7.316, 3.916, 17.934], [-2.504, 3.886, 17.994], [-7.285, 1.299, 18.021], [-2.532, 1.27, 17.9], [-4.919, 5.182, 17.96], [-0.136, 5.19, 18.001], [-8.338, 5.171, 20.374], [-3.536, 5.196, 20.302], [-5.949, 1.295, 20.314], [-1.186, 1.317, 20.253], [-5.958, 3.89, 20.26], [-1.151, 3.89, 20.36], [-3.559, 2.595, 20.258], [-8.356, 2.58, 20.324]]}}], "notes_on_the_results": {"notes": ["the search could add or remove atoms at the chemical potentials given, as if from a reservoir, and the interface energy includes what that gained; had the two crystals been their only source, with pure elements left over, the same cells would give 1.54 J/m², or less if those elements reacted in turn"]}, "run_times": ["structure search with the learned potential PET-MAD (149 atoms): 467 s on 16 vCPUs (Intel Xeon).", "r²SCAN relaxation in our DFT code (149 atoms): 367 s on 16 vCPUs (AMD EPYC).", "r²SCAN single point in our DFT code (149 atoms): 935 s on 16 vCPUs (AMD EPYC)."]}